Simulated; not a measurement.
{"formula": "MgCu6Al6", "space_group": "Immm", "property": "Bader charges", "method": {"name": "r²SCAN, with Bader's analysis of the density", "program": "our DFT code", "known_error": "In our tests on over 100 crystals, our DFT code's and VASP's mean charges of an element differed by 0.01 e in the median, and by about 0.3 e at most, in perchlorates, where our DFT code's match a calculation with all the electrons."}, "notes": ["Sites are numbered by element in the order of the structure's list, and are given only where an element's atoms differ by 0.05 e or more.", "A Bader charge is not an oxidation state: in a salt it's usually smaller, and in an alloy it also counts how the atoms share the space.", "Our own script averages the atoms' charges, and gives any maximum of the density on a bond between two like atoms of a non-metal or metalloid to those atoms.", "Electrons between the atoms, as in an electride, count as an atom's unless the density has a maximum there."], "values": {"mean_charges_e": {"Mg": 1.63, "Cu": -1.23, "Al": 0.96}, "charges_of_unlike_sites_e": {"Cu1": -1.04, "Cu2": -1.32, "Al1": 0.82, "Al2": 0.96, "Al3": 1.08}, "mean_basin_volumes_Å3": {"Mg": 6.2, "Cu": 17.5, "Al": 11.5}}, "structure": {"cell": {"a": 4.979, "b": 8.438, "c": 8.598}, "sites": [["Mg", "2a", 0, 0, 0], ["Cu", "4h", 0, 0.266, 0.5], ["Cu", "8k", 0.25, 0.25, 0.25], ["Al", "4g", 0, 0.3454, 0], ["Al", "4i", 0, 0, 0.3466], ["Al", "4j", 0.5, 0, 0.1933]], "relaxed_in": "r²SCAN", "starting_structure": "a calculated one from the Alexandria database"}, "ground_state": {"method": "r²SCAN", "program": "our DFT code", "energy_above_hull_meV_per_atom": 23, "magnetic_order": "none"}, "run_times": {"this_property": ["Our DFT code, r²SCAN single point with Bader charges (13 atoms, 500 k-points): 14 s on 16 vCPUs (AMD EPYC)."]}}